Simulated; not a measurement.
{"formula": "C15H19CuN3O2", "space_group": "P-1", "property": "electric field gradients and quadrupole couplings", "method": {"name": "r²SCAN+rVV10", "program": "dft", "known_error": "In our tests on 74 crystals, none a known magnet or with a U, 83 quadrupole couplings lay typically 10% from the measured ones, but small ones can be far off, and in four salts with nearly degenerate d orbitals Fe's Mössbauer splittings were mostly 1.6 to 3 times too large."}, "notes": ["The gradients are for atoms at rest. Vzz is the tensor's principal value of largest size. A coupling is the size of eQVzz/h, for the isotope's tabulated quadrupole moment Q (Stone, IAEA, INDC(NDS)-0833, 2021). A site's number counts its element's sites in the structure's order.", "The gradients are those of the magnetic state, whose order, uneven filling of the orbitals or slight distortion can give a site a gradient or an asymmetry that the structure's symmetry forbids. Where it makes a site's atoms differ, the largest is given. An NQR line leaves out the hyperfine field of that order, which would split it.", "Our tests had no ²H, and no ¹⁴N in a molecule. Where water or a CH₃, NH₃ or NH₄ group turns, a measured coupling is an average, and can be far smaller.", "The remaining notes are on the crystal's structure and ground state.", "r²SCAN binds monovalent Cu in oxides too weakly against divalent Cu and the metal, by about 0.1 eV for each Cu atom in our test against measurement. So it makes Cu₂O unstable against CuO and Cu, though the real one is stable.", "Without a U, the gap in r²SCAN+rVV10 of a compound with moments on an open d shell can be several times too narrow.", "r²SCAN+rVV10 can choose the wrong magnetic order, or give one to a crystal that really has none."], "caution": "Some of these results are doubtful; see the notes after them.", "values": {"sites": {"N1": {"Vzz_1e21_V_per_m2": 4.46, "asymmetry": 0.8, "isotope": "14N", "quadrupole_coupling_size_MHz": 2.21, "highest_NQR_line_MHz": 2.1}, "N2": {"Vzz_1e21_V_per_m2": -7.27, "asymmetry": 0.14, "isotope": "14N", "quadrupole_coupling_size_MHz": 3.59, "highest_NQR_line_MHz": 2.82}, "N3": {"Vzz_1e21_V_per_m2": -4.82, "asymmetry": 0.43, "isotope": "14N", "quadrupole_coupling_size_MHz": 2.38, "highest_NQR_line_MHz": 2.04}, "H1": {"Vzz_1e21_V_per_m2": 2.66, "asymmetry": 0.04, "isotope": "2H", "quadrupole_coupling_size_MHz": 0.184, "highest_NQR_line_MHz": 0.14}, "H2": {"Vzz_1e21_V_per_m2": 2.77, "asymmetry": 0.03, "isotope": "2H", "quadrupole_coupling_size_MHz": 0.191, "highest_NQR_line_MHz": 0.145}, "H3": {"Vzz_1e21_V_per_m2": 2.8, "asymmetry": 0.03, "isotope": "2H", "quadrupole_coupling_size_MHz": 0.193, "highest_NQR_line_MHz": 0.147}, "H4": {"Vzz_1e21_V_per_m2": 2.82, "asymmetry": 0.03, "isotope": "2H", "quadrupole_coupling_size_MHz": 0.195, "highest_NQR_line_MHz": 0.148}, "H5": {"Vzz_1e21_V_per_m2": 2.82, "asymmetry": 0.03, "isotope": "2H", "quadrupole_coupling_size_MHz": 0.195, "highest_NQR_line_MHz": 0.148}, "H6": {"Vzz_1e21_V_per_m2": 2.53, "asymmetry": 0.03, "isotope": "2H", "quadrupole_coupling_size_MHz": 0.175, "highest_NQR_line_MHz": 0.132}, "H7": {"Vzz_1e21_V_per_m2": 2.79, "asymmetry": 0.02, "isotope": "2H", "quadrupole_coupling_size_MHz": 0.193, "highest_NQR_line_MHz": 0.146}, "H8": {"Vzz_1e21_V_per_m2": 2.86, "asymmetry": 0.04, "isotope": "2H", "quadrupole_coupling_size_MHz": 0.198, "highest_NQR_line_MHz": 0.15}, "H9": {"Vzz_1e21_V_per_m2": 2.8, "asymmetry": 0.04, "isotope": "2H", "quadrupole_coupling_size_MHz": 0.193, "highest_NQR_line_MHz": 0.147}, "H10": {"Vzz_1e21_V_per_m2": 2.75, "asymmetry": 0.03, "isotope": "2H", "quadrupole_coupling_size_MHz": 0.19, "highest_NQR_line_MHz": 0.144}, "H11": {"Vzz_1e21_V_per_m2": 2.8, "asymmetry": 0.02, "isotope": "2H", "quadrupole_coupling_size_MHz": 0.194, "highest_NQR_line_MHz": 0.147}, "H12": {"Vzz_1e21_V_per_m2": 2.63, "asymmetry": 0.03, "isotope": "2H", "quadrupole_coupling_size_MHz": 0.181, "highest_NQR_line_MHz": 0.137}, "H13": {"Vzz_1e21_V_per_m2": 2.68, "asymmetry": 0.07, "isotope": "2H", "quadrupole_coupling_size_MHz": 0.185, "highest_NQR_line_MHz": 0.142}, "H14": {"Vzz_1e21_V_per_m2": 2.76, "asymmetry": 0.04, "isotope": "2H", "quadrupole_coupling_size_MHz": 0.191, "highest_NQR_line_MHz": 0.145}, "H15": {"Vzz_1e21_V_per_m2": 2.87, "asymmetry": 0.05, "isotope": "2H", "quadrupole_coupling_size_MHz": 0.199, "highest_NQR_line_MHz": 0.151}, "H16": {"Vzz_1e21_V_per_m2": 2.74, "asymmetry": 0.06, "isotope": "2H", "quadrupole_coupling_size_MHz": 0.19, "highest_NQR_line_MHz": 0.145}, "H17": {"Vzz_1e21_V_per_m2": 2.83, "asymmetry": 0.05, "isotope": "2H", "quadrupole_coupling_size_MHz": 0.195, "highest_NQR_line_MHz": 0.149}, "H18": {"Vzz_1e21_V_per_m2": 2.93, "asymmetry": 0.07, "isotope": "2H", "quadrupole_coupling_size_MHz": 0.202, "highest_NQR_line_MHz": 0.155}, "H19": {"Vzz_1e21_V_per_m2": 2.93, "asymmetry": 0.08, "isotope": "2H", "quadrupole_coupling_size_MHz": 0.203, "highest_NQR_line_MHz": 0.156}, "Cu": {"Vzz_1e21_V_per_m2": -0.53, "asymmetry": 0.41, "Vzz_axis": "at 52° to its shortest bond (to O)", "isotope": "63Cu", "quadrupole_coupling_size_MHz": 2.84, "highest_NQR_line_MHz": 1.46}, "C1": {"Vzz_1e21_V_per_m2": 2.22, "asymmetry": 0.29}, "C2": {"Vzz_1e21_V_per_m2": 3.54, "asymmetry": 0.31}, "C3": {"Vzz_1e21_V_per_m2": 0.58, "asymmetry": 0.26}, "C4": {"Vzz_1e21_V_per_m2": 0.73, "asymmetry": 0.64}, "C5": {"Vzz_1e21_V_per_m2": -0.88, "asymmetry": 0.57}, "C6": {"Vzz_1e21_V_per_m2": 0.86, "asymmetry": 0.28}, "C7": {"Vzz_1e21_V_per_m2": 2.46, "asymmetry": 0.07}, "C8": {"Vzz_1e21_V_per_m2": 3.7, "asymmetry": 0.21}, "C9": {"Vzz_1e21_V_per_m2": 0.87, "asymmetry": 0.31}, "C10": {"Vzz_1e21_V_per_m2": 1.4, "asymmetry": 0.59}, "C11": {"Vzz_1e21_V_per_m2": 3.18, "asymmetry": 0.24}, "C12": {"Vzz_1e21_V_per_m2": 3.31, "asymmetry": 0.16}, "C13": {"Vzz_1e21_V_per_m2": -2.94, "asymmetry": 0.86}, "C14": {"Vzz_1e21_V_per_m2": 2.02, "asymmetry": 0.37}, "C15": {"Vzz_1e21_V_per_m2": 2.0, "asymmetry": 0.27}, "O1": {"Vzz_1e21_V_per_m2": 19.2, "asymmetry": 0.98, "isotope": "17O", "quadrupole_coupling_size_MHz": 11.9, "highest_NQR_line_MHz": 3.15}, "O2": {"Vzz_1e21_V_per_m2": 12.4, "asymmetry": 0.78, "isotope": "17O", "quadrupole_coupling_size_MHz": 7.66, "highest_NQR_line_MHz": 2.1}}}, "structure": {"cell": {"a": 7.541, "b": 9.36, "c": 10.299, "alpha": 91.84, "beta": 108.12, "gamma": 100.06}, "sites": [["N", "2i", 0.0934, 0.2846, 0.425], ["N", "2i", 0.232, 0.4998, 0.6101], ["N", "2i", 0.2341, 0.3884, 0.2414], ["H", "2i", 0.0324, 0.913, 0.7013], ["H", "2i", 0.0614, 0.7234, 0.9836], ["H", "2i", 0.0716, 0.9093, 0.957], ["H", "2i", 0.0572, 0.6681, 0.2329], ["H", "2i", 0.1065, 0.4999, 0.8184], ["H", "2i", 0.1298, 0.758, 0.759], ["H", "2i", 0.1159, 0.1856, -0.0072], ["H", "2i", 0.1554, 0.8491, 0.3754], ["H", "2i", 0.1334, 0.9409, 0.5214], ["H", "2i", 0.1885, 0.3342, 0.8434], ["H", "2i", 0.2314, 0.0263, 0.2262], ["H", "2i", 0.2713, 0.8029, 0.5412], ["H", "2i", 0.2795, 0.4088, 0.0554], ["H", "2i", 0.3672, 0.1633, 0.3625], ["H", "2i", 0.3645, -0.0185, 0.7782], ["H", "2i", 0.3904, 0.6142, 0.9722], ["H", "2i", 0.3999, 0.1721, 0.2012], ["H", "2i", 0.4205, 0.0972, 0.5789], ["H", "2i", 0.4562, 0.1264, 1.0043], ["Cu", "2i", 0.2709, 0.4596, 0.4296], ["C", "2i", 0.0032, 0.2048, 0.2921], ["C", "2i", 0.0249, 0.2775, 0.5262], ["C", "2i", 0.025, 0.1955, 0.0556], ["C", "2i", 0.0849, 0.3885, 0.7737], ["C", "2i", 0.1146, 0.3903, 0.6378], ["C", "2i", 0.142, 0.836, 0.4766], ["C", "2i", 0.1393, 0.2333, 0.207], ["C", "2i", 0.3, 0.4606, 0.1569], ["C", "2i", 0.2937, 0.1422, 0.2522], ["C", "2i", 0.3967, 0.6102, 0.1827], ["C", "2i", 0.4333, 0.678, 0.071], ["C", "2i", 0.4286, 0.0962, 0.7893], ["C", "2i", 0.454, 0.6917, 0.3141], ["C", "2i", 0.4601, 0.1598, 0.6774], ["C", "2i", 0.4808, 0.1772, 0.9167], ["O", "2i", 0.3226, 0.6057, 0.6992], ["O", "2i", 0.434, 0.6384, 0.4254]], "relaxed_in": "r²SCAN+rVV10", "starting_structure": "a measured one from the Crystallography Open Database"}, "ground_state": {"method": "r²SCAN+rVV10", "program": "dft", "energy_above_hull_meV_per_atom": 210, "magnetic_order": "antiferromagnetic"}, "notes_on_the_results": {"notes": ["By Löwdin's projections, Cu's d orbitals hold 9.36 electrons, and dxy + dx²−y² − (dxz + dyz)/2 − dz² is +0.18, with z along the axis of Vzz. These counts move charge from anions to cations, so they compare only between sites with like neighbours, and to about 0.03 electron. A positive imbalance makes Vzz more positive, but uneven p orbitals, which aren't counted, often outweigh it.", "Where the asymmetry is near 1, Vzz's sign and axis say little.", "The remaining notes are on the crystal's structure and ground state.", "Its volume ends 6% smaller than in the measured structure from which it began. The calculation leaves out thermal and zero-point expansion."]}, "run_times": {"this_property": ["r²SCAN+rVV10 single point with electric field gradients (80 atoms, 75 k-points, spin-polarised): 5.8 min on 16 vCPUs (Intel Xeon).", "r²SCAN+rVV10 single point (80 atoms, 75 k-points, spin-polarised): 5.7 min on 16 vCPUs (AMD EPYC).", "Together these used 3.0 vCPU-hours."]}}